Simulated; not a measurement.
{"formula": "MgHgSn2P4", "space_group": "I-4", "property": "relaxed structure and formation energy", "method": {"name": "r²SCAN+rVV10", "program": "dft", "known_error": "On compounds with a large volume per atom in our tests, it missed measured formation enthalpies by 0.06 eV per atom and volumes by 1.7% on average. Its competing phases and elements may have used any of our builds. Put on one zero, their energies agreed within 0.13 meV per atom in nine of ten, but about one magnetic run in fifty ended in another state."}, "notes": ["A learned potential took the relaxation's first steps, and DFT finished it. No distortion of lower symmetry was looked for, except any that an order of spins or orbitals brings, so the crystal may be unstable against one.", "The values with spin–orbit coupling rest on a further run, with no atom moved. All the others leave it out.", "The hull is built from a list of measured and predicted phases of these elements, in the same method. Most of those were relaxed by a learned potential and then loosely by DFT, which in a few left the potential's cell as it was.", "A label such as Sn1 counts that element's sites, in the structure's order.", "Our list of phases has no other structure of this formula, so none was compared.", "Without spin–orbit coupling, a narrow gap in r²SCAN+rVV10 of a compound of Sb, Te, Hg or Tl can be too wide as well as too narrow."], "values": {"formation_energy_eV_per_atom": -0.205, "energy_above_hull_meV_per_atom": 43, "cohesive_energy_eV_per_atom": 3.16, "band_gap_eV": 0.98, "gap_is_direct": true, "least_direct_gap_eV": 0.98, "density_g_per_cm3": 4.88, "volume_Å3_per_atom": 24.94, "magnetic_order": "none", "formation_energy_with_spin_orbit_eV_per_atom": -0.213, "band_gap_with_spin_orbit_eV": 0.96, "least_direct_gap_with_spin_orbit_eV": 0.96, "dimensions_of_bonding": 3, "is_polar": false, "nearest_neighbours_Å": {"Sn–P": 2.51, "Mg–P": 2.53, "Hg–P": 2.56}, "neighbours": {"Mg": "4 P at 2.53 Å [MgP₄ tetrahedron]", "Hg": "4 P at 2.56 Å [HgP₄ tetrahedron]", "Sn1": "4 P at 2.52 Å [SnP₄ tetrahedron]", "Sn2": "4 P at 2.51 Å [SnP₄ tetrahedron]", "P": "2 Sn at 2.51 and 2.52 Å, 1 Mg at 2.53 Å and 1 Hg at 2.56 Å"}, "lowest_mixture_of_other_formulas": [{"formula": "MgP4", "space_group": "P2_1/c", "share_of_atoms": 0.625, "formation_energy_eV_per_atom": -0.398, "structure_is_from": "the Materials Project"}, {"formula": "Sn", "share_of_atoms": 0.25}, {"formula": "Hg", "share_of_atoms": 0.125}], "energy_above_that_mixture_meV_per_atom": 43}, "structure": {"cell": {"a": 5.889, "c": 11.505}, "sites": [["Mg", "2a", 0, 0, 0], ["Hg", "2c", 0, 0.5, 0.25], ["Sn", "2b", 0, 0, 0.5], ["Sn", "2d", 0, 0.5, 0.75], ["P", "8g", 0.2457, 0.2527, 0.6237]], "relaxed_in": "r²SCAN+rVV10", "before_relaxation": {"source": "a calculated one from the Open Quantum Materials Database", "space_group": "I-4", "cell": {"a": 5.946, "c": 11.68}, "sites": [["Mg", "2a", 0, 0, 0], ["Hg", "2c", 0, 0.5, 0.25], ["Sn", "2b", 0, 0, 0.5], ["Sn", "2d", 0, 0.5, 0.75], ["P", "8g", 0.246, 0.2538, 0.6233]]}}, "notes_on_the_results": {"notes": ["Through its 4 P, Mg shares corners with 4 Hg and 8 Sn. Through its 4 P, Hg shares corners with 4 Mg and 8 Sn. Through its 4 P, each Sn shares corners with 4 Mg, 4 Hg and 4 Sn (Sn–P–Sn 110°).", "The formation energy is relative to hcp Mg, solid Hg, grey Sn and black P (measured enthalpies usually start from red P or else from white P, which lies higher).", "No moments survive from a start with parallel spins.", "The band gap is direct, at Γ."]}, "run_times": {"relaxation_and_ground_state": ["The learned potential PET-MAD, first guess at the structure, which DFT may not use (8 atoms): 10 s on 4 vCPUs (AMD EPYC).", "r²SCAN+rVV10 single point, 4 runs (8 atoms): from 6 s (75 k-points) to 12 s (256 k-points) on 4 vCPUs (AMD EPYC), summing to 39 s.", "r²SCAN+rVV10 relaxation (8 atoms, 5×5×5 k-mesh, 5 steps): 7 s on 16 vCPUs (AMD EPYC).", "r²SCAN+rVV10 single point with band energies (8 atoms, 128 k-points, bands at 97 k-points): 7 s on 16 vCPUs (AMD EPYC).", "r²SCAN+rVV10 single point with band energies (8 atoms, 128 k-points, bands at 3 k-points): 9 s on 4 vCPUs (AMD EPYC).", "r²SCAN+rVV10+SOC single point with band energies (8 atoms, 75 k-points, bands at 9 k-points): 7 s on 16 vCPUs (AMD EPYC).", "Together these used 9.5 vCPU-minutes."]}}